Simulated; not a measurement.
{"title": "HF breaking the Si–N back bond (to *N) of (*N)₂(*NH)Si(NH₂), with NH₃ as the proton's relay, on amorphous Si₃N₄ with 4.3 NH₂ and 4.3 NH per nm², at site 2", "sort": "cleavage of a back bond", "process": "chemical etching, by neutral molecules or atoms in a vacuum, with no ions, light or solvent", "equation": "(*N)₂(*NH)Si(NH₂) + HF(g) + NH₃(g) → (*N)(*NH)SiF(NH₂) + *NH + NH₃(g)", "notation": "A star marks an atom that is bound to the rest of the solid, a dot a dangling bond, and (g) one molecule or atom in the gas.", "surface": "amorphous Si₃N₄ with 4.3 NH₂ and 4.3 NH per nm². The values are those of this slab's site 2 alone, and a glass's other sites can differ widely, even with the same formula.", "molecules": ["HF, hydrogen fluoride", "NH₃, ammonia"], "series": [{"series": "A molecule breaks one of a surface atom's bonds (the etchant: HF; the surface: amorphous Si₃N₄ with 4.3 NH₂ and 4.3 NH per nm²; the site: 2; the bond: to *N (a back bond); the atom's end groups: (NH₂); the atom's bonds to the solid: 3)", "what_changes": "the proton's relay", "here": "NH₃"}, {"series": "A molecule breaks one of a surface atom's bonds (the etchant: HF; the proton's relay: NH₃; the surface: amorphous Si₃N₄ with 4.3 NH₂ and 4.3 NH per nm²; the site: 2; the atom's end groups: (NH₂); the atom's bonds to the solid: 3; the kind of bond: one to the solid)", "what_changes": "the bond", "here": "to *N (a back bond)"}, {"series": "A molecule breaks one of a surface atom's bonds (the etchant: HF; the proton's relay: NH₃; the surface: amorphous Si₃N₄ with 4.3 NH₂ and 4.3 NH per nm²; the site: 2; the bond: to *N (a back bond); the atom's bonds to the solid: 3)", "what_changes": "the atom's end groups", "here": "(NH₂)"}, {"series": "A molecule breaks one of a surface atom's bonds (the etchant: HF; the proton's relay: NH₃; the atom's end groups: (NH₂); the atom's bonds to the solid: 3; the kind of bond: one to the solid)", "what_changes": "the surface and its site, and where an atom has unlike bonds the one that breaks", "here": "amorphous Si₃N₄ with 4.3 NH₂ and 4.3 NH per nm²; site 2; (*N)₂(*NH)Si(NH₂); bond to *N (a back bond)"}], "method": {"slab": "The slab was cut from a glass that learned NEP potentials quenched from the melt, and that r²SCAN+rVV10 relaxed to zero stress. Its lower part is held, and the cut bonds there are capped with H. The learned PET-MAD-S 1.6 annealed both the glass and the slab's top, and r²SCAN+rVV10 then chose among several forms. For this record DFT relaxed all but the 39 held atoms of the slab's 105 (Si₃₁N₄₆H₂₈), in a periodic cell of 10.73 by 10.87 Å at 87° (1.16 nm²) that is 25 Å high. The cell's sides and the held atoms' places were set beforehand, with our DFT code, another plane-wave PAW code.", "dft": "Plane-wave PAW DFT in VASP 6.6.1, with a cutoff of 500 eV, the Γ point alone, Gaussian smearing of 0.01 eV and a dipole correction. Each gas is one molecule in a box, at the same cutoff. The PAW datasets are VASP's F_GW_new, H_GW, N_GW_new and Si, whose projectors are applied in real space on slabs. Structures were converged on r²SCAN+rVV10's own forces, to 0.03 eV/Å unless a doubt says otherwise, by our optimiser, in which a learned potential only chooses the next point. Each energy is then a single point from a fresh start, with its total moment held at a whole number. Where a closed shell on a slab had orbitals that polarise easily, or a narrow gap, a start with opposed moments was tried too, and a triplet if that won, if the gap was narrow or, in r²SCAN+rVV10, if one atom had filled and empty levels close together. A molecule with a small gap was tried at other total moments. Other methods began from r²SCAN+rVV10's moments, and on a slab kept an open shell's total. The lowest state is given, and that search can miss a lower one. The values in HSE06-D3(BJ), rev-vdW-DF2 and RPBE are such single points on r²SCAN+rVV10's structures, and not those methods' own minima or saddles. RPBE has no dispersion term, so can put a state that dispersion binds, as it does a large adsorbed molecule, far too high. The values on a finer k-mesh are single points on the same structures. Short launches in RPBE start each run, seed its spins, and print the charges of r²SCAN+rVV10's orbitals, which they then hold still. Their energies and forces, of which VASP can warn, aren't used. HSE06's exact exchange is on VASP's coarser grid (PRECFOCK = Fast), which by an estimate puts about 1% of such cases off by 0.02 to 0.05 eV, or over 10% of a small value.", "search": "Paths were searched with the potential PET-MAD (PET-MAD-S 1.6, learned from r²SCAN without spin), with D3(BJ) added. From 2 choices of reacting atoms it relaxed 167 poses with the bonds half made, tried to climb from 18 of them to saddles, and drove the bonds from 16 other starts, and found 6 paths, repeats included. 3 of the lowest paths were then tried in DFT. Each saddle has a negative curvature in DFT, and was followed down on both sides. A lower path, or another reaction altogether, may exist. Any barrier between the gas and the path's start wasn't searched for in DFT. Beside those counts, a second search from 26 new starts, with another learned potential, offered DFT two further paths. The lowest product was also sought by a second search, from new starts. Adsorbed forms were then sought again, by 350 relaxations on PET-MAD, this time also keeping those in which a proton passes to a base. Some began on the nearby NH₂ groups, which was only tried for hydrogen halides. DFT relaxed 6 of the new forms, which gave the adsorbed complex. ", "zero_point_terms": "They are harmonic, from the vibrations of 19 atoms at and around the reacting bonds, with all the others held. DFT's are from central differences of 0.03 Å, which soften the turning of an X–H, so that a free H₂'s or HF's reads up to about 200i cm⁻¹. "}, "known_errors": ["Where 17 saddles from the same search were set against experiments, mostly for small molecules on silicon and metals, r²SCAN+rVV10's energy from the gas was off by 0.38 eV on average (70% of their mean size), and too low in 16. Against seven measured activation energies of eliminations from silanes, halodisilanes and germanes in the gas, r²SCAN+rVV10 with zero-point terms was off by 0.18 eV on average (8%), and missed our mark on the changes between like reactions (0.28 eV off, or about 100% of their mean size). On those molecules ωB97M-V (7%) and CCSD(T) (5%) met our marks. The highest step of one atom's removal didn't predict the measured activation energies of eight whole etches of Si and SiO₂, and missed our mark. Three of those, all by halogens or their atoms, had a stage for which no path to a stable product was found, and the other five were off by 0.8 eV on average (about 80%). These checks, and any counts of repeated searches, are from calculations in our DFT code, another code. The quickest 26 of 28 steps that were searched afresh in both codes had the same sort of outcome, though in one a search found only a part of the path. Their r²SCAN+rVV10 barriers and other energies differed by a mean 0.018 eV (under 2%), and by at most 0.05 eV but for two reaction energies (0.13 and 0.28 eV), whose searches probably found different products. The other 2 weren't compared.", "In a random 44 steps with a whole barrier, a harder search from another seed moved that by a mean 0.04 eV (3%), and lowered no highest saddle by over 0.05 eV, but in two it found only a barrier 0.3 or 0.5 eV (5 or 48%) higher. Of eight with a partial or stray path, it lowered one by 1.05 eV (75% of those barriers' mean). Of 11 with no barrier, it gave a saddle in one. ", "Energies are electronic ones, extrapolated to no smearing, with no zero-point, thermal or entropy terms and no spin–orbit coupling. They hold for this slab and coverage, and the slab's size wasn't varied for this case.", "A lower adsorbed form may still lie nearby. "], "doubts": ["This is one patch of 1.2 nm² of one glass, whose sites differ from each other and from other patches'. Its top has tetrahedra that share an edge, which may be unusually reactive."], "reacting_bonds": {"mechanism_searched": "The reacting Si atom gains F, and the N atom from which it parts gains H. The proton goes by way of NH₃, which takes it and gives up one of its own.", "site_and_mechanism": "by a relay", "bonds_to_form": ["Si62–F106", "N108–H107", "N48–H109"], "bonds_to_break": ["F106–H107", "N108–H109", "Si62–N48"]}, "outcome": "Two saddles were found on the path. On the way other bonds change, and later change back (in intermediate 1, N91–H109 formed). A proton is held on the way by the surface's own N, so the surface helps this path as a base or a relay would. The relay gives a proton to a neighbouring NH₂ as the bond parts, and that group delivers it afterwards, without the relay. ", "values": [{"quantity": "barrier", "definition": "The energy of saddle 1 less that of the adsorbed complex. It's the path's largest rise from a minimum to a later saddle. The path itself starts 0.24 eV above the latter, and no barrier between those two was calculated.", "eV": {"r²SCAN+rVV10": 1.18, "HSE06-D3(BJ)": 1.36, "rev-vdW-DF2": 1.22, "RPBE": 1.38, "r²SCAN+rVV10 on a finer k-mesh": 1.18}, "agreement": "The slab's 3 methods with dispersion span 0.18 eV, or 15% of r²SCAN+rVV10's value.", "zero_point_term_to_add_eV": {"r²SCAN+rVV10": 0.04}}, {"quantity": "saddle's energy from the gas", "definition": "The energy of saddle 1 less that of the reactants apart. It's negative where the saddle lies below the gas's level.", "eV": {"r²SCAN+rVV10": -0.47, "HSE06-D3(BJ)": -0.24, "rev-vdW-DF2": -0.4, "RPBE": 0.45, "r²SCAN+rVV10 on a finer k-mesh": -0.46}, "agreement": "The slab's 3 methods with dispersion agree on the sign, and span 0.23 eV, or 49% of r²SCAN+rVV10's value. RPBE, without dispersion, has the opposite sign to r²SCAN+rVV10.", "zero_point_term_to_add_eV": {"r²SCAN+rVV10": 0.21}}, {"quantity": "reverse barrier", "definition": "The energy of saddle 1 less that of the path's end. It's the largest such rise on the way back from the path's end.", "eV": {"r²SCAN+rVV10": 2.36, "HSE06-D3(BJ)": 2.44, "rev-vdW-DF2": 2.04, "RPBE": 2.3, "r²SCAN+rVV10 on a finer k-mesh": 2.36}, "agreement": "The slab's 3 methods with dispersion span 0.40 eV, or 17% of r²SCAN+rVV10's value.", "zero_point_term_to_add_eV": {"r²SCAN+rVV10": -0.01}}, {"quantity": "adsorption energy", "definition": "The energy of the adsorbed complex less that of the reactants apart. It's negative where the gas binds, and includes a proton's move to a base. Only places near the reacting sites were searched.", "eV": {"r²SCAN+rVV10": -1.64, "HSE06-D3(BJ)": -1.6, "rev-vdW-DF2": -1.61, "RPBE": -0.92, "r²SCAN+rVV10 on a finer k-mesh": -1.64}, "agreement": "The slab's 3 methods with dispersion agree on the sign, and span 0.04 eV, or 2% of r²SCAN+rVV10's value. RPBE, without dispersion, has the same sign as r²SCAN+rVV10.", "zero_point_term_to_add_eV": {"r²SCAN+rVV10": 0.17}}, {"quantity": "reaction energy", "definition": "The energy of the products apart less that of the reactants apart. It's negative where the step releases energy. The surface after was relaxed from this path's end, and may not be in its lowest form.", "eV": {"r²SCAN+rVV10": -2.27, "HSE06-D3(BJ)": -2.12, "rev-vdW-DF2": -1.92, "RPBE": -1.73, "r²SCAN+rVV10 on a finer k-mesh": -2.27}, "agreement": "The slab's 3 methods with dispersion agree on the sign, and span 0.35 eV, or 15% of r²SCAN+rVV10's value. RPBE, without dispersion, has the same sign as r²SCAN+rVV10.", "zero_point_term_to_add_eV": {"r²SCAN+rVV10": 0.15}}, {"quantity": "reaction energy to the lowest product found", "definition": "The same equation's energy, to the lowest product of a separate search over sites and conformers, which a learned potential proposed and DFT relaxed. No path to that product is given. This case's series take this value. Its route or site: by a relay. In it N48 is bonded to H109, Si31 and Si61; Si62 is bonded to F106, N94, N56 and N68; F106 is bonded to Si62; H109 is bonded to N48.", "eV": {"r²SCAN+rVV10": -2.32, "HSE06-D3(BJ)": -2.17, "rev-vdW-DF2": -1.97, "RPBE": -1.77, "r²SCAN+rVV10 on a finer k-mesh": -2.31}, "agreement": "The slab's 3 methods with dispersion agree on the sign, and span 0.35 eV, or 15% of r²SCAN+rVV10's value. RPBE, without dispersion, has the same sign as r²SCAN+rVV10."}, {"quantity": "reaction energy before anything leaves", "definition": "The energy of the path's end less that of the reactants apart.", "eV": {"r²SCAN+rVV10": -2.83, "HSE06-D3(BJ)": -2.68, "rev-vdW-DF2": -2.44, "RPBE": -1.84, "r²SCAN+rVV10 on a finer k-mesh": -2.82}, "agreement": "The slab's 3 methods with dispersion agree on the sign, and span 0.39 eV, or 14% of r²SCAN+rVV10's value. RPBE, without dispersion, has the same sign as r²SCAN+rVV10.", "zero_point_term_to_add_eV": {"r²SCAN+rVV10": 0.23}}, {"quantity": "desorption energy of what leaves", "definition": "The energy of the products apart less that of the path's end. It includes the surface's relaxation afterwards, and no barrier to it was searched for.", "eV": {"r²SCAN+rVV10": 0.56, "HSE06-D3(BJ)": 0.56, "rev-vdW-DF2": 0.52, "RPBE": 0.11, "r²SCAN+rVV10 on a finer k-mesh": 0.56}, "agreement": "The slab's 3 methods with dispersion agree on the sign, and span 0.04 eV, or 7% of r²SCAN+rVV10's value. RPBE, without dispersion, has the same sign as r²SCAN+rVV10.", "zero_point_term_to_add_eV": {"r²SCAN+rVV10": -0.07}}], "rate_constants": {"about": "log₁₀ of rates in s⁻¹ over one saddle at one site, by harmonic transition-state theory. Each takes its method's energies, and r²SCAN+rVV10's quantum vibrations of the atoms that the zero-point terms cover, with those under 50 cm⁻¹ raised to that. The spread is that of the methods with dispersion. It isn't the whole error, since tunnelling, other paths, anharmonic motion and the other atoms' entropy are left out. None is given where a barrier is too low for the theory, or from a molecule that the method binds by under 3kT. They haven't been checked against measurements, and aren't rates of growth or etching.", "tables": [{"of": "From the adsorbed complex over saddle 1. The molecule can desorb instead, so this doesn't rank gases by how readily they react.", "rates": [{"celsius": 25, "log10_per_second": {"r²SCAN+rVV10": -8.2, "HSE06-D3(BJ)": -11.2, "rev-vdW-DF2": -8.8, "RPBE": -11.5}, "spread_in_decades": 3.0}, {"celsius": 250, "log10_per_second": {"r²SCAN+rVV10": 0.6, "HSE06-D3(BJ)": -1.1, "rev-vdW-DF2": 0.3, "RPBE": -1.3}, "spread_in_decades": 1.7}, {"celsius": 600, "log10_per_second": {"r²SCAN+rVV10": 5.3, "HSE06-D3(BJ)": 4.2, "rev-vdW-DF2": 5.1, "RPBE": 4.1}, "spread_in_decades": 1.1}]}, {"of": "Backwards from the path's end over saddle 1. The molecule can desorb instead, so this doesn't rank gases by how readily they react.", "rates": [{"celsius": 25, "log10_per_second": {"r²SCAN+rVV10": -28.0, "HSE06-D3(BJ)": -29.3, "rev-vdW-DF2": -22.6, "RPBE": null}, "spread_in_decades": 6.7}, {"celsius": 250, "log10_per_second": {"r²SCAN+rVV10": -11.2, "HSE06-D3(BJ)": -11.9, "rev-vdW-DF2": -8.1, "RPBE": null}, "spread_in_decades": 3.8}, {"celsius": 600, "log10_per_second": {"r²SCAN+rVV10": -2.4, "HSE06-D3(BJ)": -2.8, "rev-vdW-DF2": -0.5, "RPBE": null}, "spread_in_decades": 2.3}]}]}, "notes": ["In the adsorbed complex a proton is already shared or has passed to a base, and no other bond has changed. That is the lowest state found before the highest saddle.", "Where two minima follow each other on the path, the saddle between them wasn't located. They can differ in conformation or in bonding.", "No saddle was located between intermediate 1 and intermediate 2. But a chain of 29 DFT points joins them, in steps of at most 0.45 Å for an atom and 0.15 Å for a bond, and in r²SCAN+rVV10 its top lies at -1.10 eV, against -0.47 eV for saddle 1."], "states": {"about": "All of these are r²SCAN+rVV10's, unless a key names another method. An atom's number is its place in the cell, and a bonded neighbour is any atom within about 1.3 times the sum of the covalent radii, which at a saddle can be a mere contact. Energies count from the surface before the step, with any arriving gas far away. An imaginary wavenumber is from DFT's curvature along a direction that the optimiser's model gave, so its size is roughly a lower limit. Stiff vibrations are the harmonic ones above 1300 cm⁻¹, of the atoms around the reacting bonds alone. A slab's gap and edges are those of the whole thin slab at its k-points, surface states and underside included, so they aren't the material's own. Where a molecule has no bound empty level, its LUMO is a state of its box. The dipole is the whole cell's, and is positive where its positive end is on top. Bader's charges are from VASP's smooth valence density, in basins that critic2 found, and in tests lay up to 0.23 e from those of our DFT code (about 6% of Si's, and 10% of H's). ", "in_order": [{"state": "the surface before the step", "is": "a minimum", "lengths_Å": {"Si62–N48": 1.85}, "stiff_vibrations_per_cm": [1530, 1589, 3445, 3518, 3522, 3554, 3645], "bonded_neighbours_Å": {"N48": "Si31 1.74, Si62 1.85, Si61 1.86", "Si62": "N68 1.71, N94 1.71, N56 1.81, N48 1.85"}, "bader_charges_e": {"N48": -2.25, "Si62": 3.07}, "gap_eV": {"r²SCAN+rVV10": 3.74, "HSE06-D3(BJ)": 4.34}, "band_edges_from_the_vacuum_eV": {"r²SCAN+rVV10": {"highest_filled": -4.52, "lowest_empty": -0.78}, "HSE06-D3(BJ)": {"highest_filled": -5.17, "lowest_empty": -0.83}}, "dipole_e_Å": 0.48}, {"state": "the first arriving gas", "is": "a molecule of HF", "lengths_Å": {"F106–H107": 0.92}, "stiff_vibrations_per_cm": [4055], "bonded_neighbours_Å": {"F106": "H107 0.92", "H107": "F106 0.92"}, "bader_charges_e": {"F106": -0.77, "H107": 0.77}, "homo_lumo_gap_eV": {"r²SCAN+rVV10": 9.72, "HSE06-D3(BJ)": 10.73}}, {"state": "the second arriving gas", "is": "a molecule of NH₃", "lengths_Å": {"N108–H109": 1.01}, "stiff_vibrations_per_cm": [1663, 1665, 3449, 3570, 3574], "bonded_neighbours_Å": {"N108": "H110 1.01, H109 1.01, H111 1.01", "H109": "N108 1.01"}, "bader_charges_e": {"N108": -1.23, "H109": 0.41}, "homo_lumo_gap_eV": {"r²SCAN+rVV10": 6.21, "HSE06-D3(BJ)": 6.75}}, {"state": "the adsorbed complex", "is": "a minimum off the path, the lowest that was found before the step's heavy atoms react, which may lie at another site", "energy_eV": -1.64, "lengths_Å": {"N108–H107": 1.22, "F106–H107": 1.21, "N108–H109": 1.03, "F106–H87": 1.77, "H111–N72": 1.88}, "bonded_neighbours_Å": {"N72": "H90 1.01, Si69 1.76, Si59 1.78", "H87": "N68 1.03", "F106": "H107 1.21", "H107": "F106 1.21, N108 1.22", "N108": "H110 1.01, H109 1.03, H111 1.04, H107 1.22", "H109": "N108 1.03", "H111": "N108 1.04"}, "bader_charges_e": {"N72": -1.94, "H87": 0.54, "F106": -0.81, "H107": 0.64, "N108": -1.35, "H109": 0.49, "H111": 0.53, "sum over the atoms from the gas": -0.05}, "gap_eV": {"r²SCAN+rVV10": 3.75, "HSE06-D3(BJ)": 4.38}, "dipole_e_Å": 0.47}, {"state": "the path's start", "is": "a minimum", "energy_eV": -1.41, "lengths_Å": {"Si62–F106": 4.05, "N108–H107": 1.37, "N48–H109": 3.94, "F106–H107": 1.07, "N108–H109": 1.02, "Si62–N48": 1.85}}, {"state": "saddle 1", "is": "a saddle", "energy_eV": -0.47, "lengths_Å": {"Si62–F106": 2.2, "N108–H107": 1.11, "N48–H109": 3.59, "F106–H107": 1.4, "N108–H109": 1.1, "Si62–N48": 2.04}, "angles_deg": {"H107–F106–Si62": 98, "N48–Si62–F106": 149, "F106–H107–N108": 170, "H109–N108–H107": 105, "N108–H109–N48": 127, "Si62–N48–H109": 60}, "imaginary_wavenumber_per_cm": 214, "bonded_neighbours_Å": {"N48": "Si31 1.74, Si61 1.82, Si62 2.04", "Si62": "N68 1.71, N94 1.73, N56 1.79, N48 2.04, F106 2.20", "F106": "Si62 2.20", "H107": "N108 1.11", "N108": "H110 1.01, H111 1.02, H109 1.10, H107 1.11", "H109": "N108 1.10"}, "bader_charges_e": {"N48": -2.21, "Si62": 3.05, "F106": -0.83, "H107": 0.61, "N108": -1.34, "H109": 0.54}, "gap_eV": {"r²SCAN+rVV10": 3.56, "HSE06-D3(BJ)": 4.1}, "dipole_e_Å": 0.74}, {"state": "intermediate 1", "is": "a minimum", "energy_eV": -1.89, "lengths_Å": {"Si62–F106": 1.62, "N108–H107": 1.02, "N48–H109": 3.21, "F106–H107": 2.89, "N108–H109": 2.2, "Si62–N48": 3.14}, "other_bonds_since_the_reactants": "N91–H109 formed"}, {"state": "intermediate 2", "is": "a minimum", "energy_eV": -1.93, "lengths_Å": {"Si62–F106": 1.63, "N108–H107": 1.02, "N48–H109": 2.76, "F106–H107": 2.92, "N108–H109": 3.71, "Si62–N48": 3.24}, "bonded_neighbours_Å": {"N48": "Si31 1.67, Si61 1.68", "Si62": "F106 1.63, N56 1.71, N68 1.71, N94 1.74", "F106": "Si62 1.63", "H107": "N108 1.02", "N108": "H107 1.02, H110 1.02, H111 1.03", "H109": "N91 1.05"}, "bader_charges_e": {"N48": -2.19, "Si62": 3.14, "F106": -0.87, "H107": 0.43, "N108": -1.29, "H109": 0.55}, "gap_eV": {"r²SCAN+rVV10": 3.49, "HSE06-D3(BJ)": 4.03}, "dipole_e_Å": 0.68, "other_bonds_since_the_reactants": "N91–H109 formed"}, {"state": "saddle 2", "is": "a saddle", "energy_eV": -0.93, "lengths_Å": {"Si62–F106": 1.63, "N108–H107": 1.02, "N48–H109": 1.44, "F106–H107": 3.07, "N108–H109": 4.27, "Si62–N48": 3.43}, "angles_deg": {"H107–F106–Si62": 99, "N48–Si62–F106": 153, "F106–H107–N108": 130, "H109–N108–H107": 100, "N108–H109–N48": 118, "Si62–N48–H109": 51}, "imaginary_wavenumber_per_cm": 1432, "bonded_neighbours_Å": {"N48": "Si31 1.69, Si61 1.70", "Si62": "F106 1.63, N56 1.69, N68 1.70, N94 1.72", "F106": "Si62 1.63", "H107": "N108 1.02", "N108": "H110 1.02, H107 1.02, H111 1.03", "H109": "N91 1.25, Si61 1.87"}, "bader_charges_e": {"N48": -2.12, "Si62": 3.15, "F106": -0.88, "H107": 0.41, "N108": -1.29, "H109": 0.51}, "gap_eV": {"r²SCAN+rVV10": 3.52, "HSE06-D3(BJ)": 4.07}, "dipole_e_Å": 0.65, "other_bonds_since_the_reactants": "Si61–H109 and N91–H109 formed"}, {"state": "the path's end", "is": "a minimum", "energy_eV": -2.83, "lengths_Å": {"Si62–F106": 1.62, "N108–H107": 1.02, "N48–H109": 1.01, "F106–H107": 3.05, "N108–H109": 4.67, "Si62–N48": 3.44}, "bonded_neighbours_Å": {"N48": "H109 1.01, Si31 1.72, Si61 1.75", "Si62": "F106 1.62, N94 1.70, N56 1.70, N68 1.70", "F106": "Si62 1.62", "H107": "N108 1.02", "N108": "H110 1.02, H107 1.02, H111 1.03", "H109": "N48 1.01"}, "bader_charges_e": {"N48": -1.98, "Si62": 3.16, "F106": -0.87, "H107": 0.41, "N108": -1.29, "H109": 0.44}, "gap_eV": {"r²SCAN+rVV10": 3.9, "HSE06-D3(BJ)": 4.49}, "dipole_e_Å": 0.43}, {"state": "the surface after the step", "is": "a minimum", "lengths_Å": {"Si62–F106": 1.62, "N48–H109": 1.02, "Si62–N48": 3.41}, "stiff_vibrations_per_cm": [1560, 1596, 3394, 3455, 3472, 3480, 3523, 3577], "bonded_neighbours_Å": {"N48": "H109 1.02, Si31 1.73, Si61 1.76", "Si62": "F106 1.62, N94 1.70, N56 1.70, N68 1.71", "F106": "Si62 1.62", "H109": "N48 1.02"}, "bader_charges_e": {"N48": -1.97, "Si62": 3.16, "F106": -0.87, "H109": 0.44}, "gap_eV": {"r²SCAN+rVV10": 3.95, "HSE06-D3(BJ)": 4.56}, "band_edges_from_the_vacuum_eV": {"r²SCAN+rVV10": {"highest_filled": -4.81, "lowest_empty": -0.86}, "HSE06-D3(BJ)": {"highest_filled": -5.47, "lowest_empty": -0.91}}, "dipole_e_Å": 0.32}, {"state": "the leaving gas", "is": "a molecule of NH₃", "lengths_Å": {"N108–H107": 1.01}, "stiff_vibrations_per_cm": [1663, 1665, 3449, 3569, 3574], "bonded_neighbours_Å": {"H107": "N108 1.01", "N108": "H110 1.01, H107 1.01, H111 1.01"}, "bader_charges_e": {"H107": 0.4, "N108": -1.22}, "homo_lumo_gap_eV": {"r²SCAN+rVV10": 6.21, "HSE06-D3(BJ)": 6.75}}]}, "structures": {"about": "Positions in Å of the reacting groups and the atoms that hold them, with the vacuum along +z. The minima and saddles are r²SCAN+rVV10's. The slab is periodic in its plane, so two bonded atoms may be printed a cell apart.", "the path's start": "Si31 7.50 3.03 9.84; N48 7.79 2.47 11.46; N56 4.73 1.27 12.23; Si61 9.43 2.79 12.29; Si62 6.44 1.78 12.53; N68 7.36 0.39 12.90; N91 9.00 3.23 13.92; N94 6.19 2.86 13.84; F106 6.71 -0.96 15.49; H107 7.75 -0.71 15.50; N108 9.04 -0.24 15.38; H109 8.96 0.47 14.65; H110 9.36 0.18 16.24; H111 9.73 -0.92 15.03", "saddle 1": "Si31 7.50 3.02 9.87; N48 7.82 2.47 11.50; N56 4.72 1.27 12.23; Si61 9.43 2.75 12.29; Si62 6.38 1.74 12.75; N68 7.41 0.39 12.89; N91 9.10 2.98 14.01; N94 6.36 3.17 13.73; F106 5.80 0.94 14.71; H107 7.08 0.91 15.28; N108 8.16 0.92 15.55; H109 8.61 1.70 14.92; H110 8.32 1.10 16.53; H111 8.59 0.03 15.29", "saddle 2": "Si31 7.53 3.01 9.85; N48 8.09 2.52 11.36; N56 4.53 1.13 12.37; Si61 9.60 2.77 12.10; Si62 5.80 1.12 13.49; N68 7.25 0.41 12.96; N91 8.69 2.93 13.67; N94 5.84 2.70 14.17; F106 5.37 0.13 14.72; H107 8.15 -0.58 15.79; N108 9.05 -0.11 15.63; H109 7.85 2.81 12.75; H110 9.49 -0.07 16.54; H111 9.62 -0.76 15.07", "the path's end": "Si31 7.53 3.03 9.79; N48 8.11 2.56 11.34; N56 4.53 1.13 12.37; Si61 9.57 2.81 12.27; Si62 5.82 1.15 13.48; N68 7.27 0.45 12.92; N91 8.98 3.11 13.89; N94 6.06 2.72 14.08; F106 5.35 0.22 14.73; H107 8.09 -0.75 15.64; N108 8.93 -0.19 15.49; H109 7.36 2.51 12.02; H110 9.29 0.00 16.42; H111 9.60 -0.81 15.03"}, "run_times": ["search for the lowest product with the learned potential PET-MAD and D3(BJ), 2 runs (107 to 111 atoms): 763 to 867 s each on 16 vCPUs (AMD EPYC).", "search for the step's paths with the learned potential PET-MAD and D3(BJ) (111 atoms): 10,733 s on 16 vCPUs (AMD EPYC).", "starts for a second search with the learned potential PET-MAD and D3(BJ) (111 atoms): 376 s on 8 vCPUs (AMD EPYC).", "searches for saddles and their ends with a learned potential, and not DFT (111 atoms): 101 s on one shared H100.", "single points on a second search's paths with the learned potential PET-MAD and D3(BJ) (111 atoms): 327 s on 4 vCPUs (AMD EPYC).", "r²SCAN+rVV10 relaxation in VASP, with the learned potential PET-MAD choosing the steps, 28 runs (105 to 111 atoms): 131 to 654 s each on 32 vCPUs (AMD EPYC, Intel Xeon).", "r²SCAN+rVV10 single point in VASP, after a rough start in RPBE, 47 runs (105 to 111 atoms): 155 to 410 s each on 32 vCPUs (AMD EPYC, Intel Xeon).", "r²SCAN+rVV10 relaxation of a molecule in VASP, with the learned potential PET-MAD choosing the steps, 5 runs (2 to 4 atoms): 49 to 112 s each on 8 vCPUs (AMD EPYC, Intel Xeon).", "r²SCAN+rVV10 single point of a molecule in VASP, after a rough start in RPBE, 9 runs (2 to 4 atoms): 38 to 106 s each on 8 vCPUs (AMD EPYC, Intel Xeon).", "r²SCAN+rVV10 search for saddles and their ends in VASP, with the learned potential PET-MAD choosing the steps (111 atoms): 7,728 s on 32 vCPUs (AMD EPYC).", "first guesses at the step's saddles with the learned potential PET-MAD and D3(BJ) (107 atoms): 258 s on 16 vCPUs (AMD EPYC).", "relaxations with a learned potential, and not DFT (107 atoms): 43 s on one shared H100.", "checks of the proposed structures with the learned potential PET-MAD and D3(BJ) (107 atoms): 34 s on 8 vCPUs (AMD EPYC).", "rev-vdW-DF2 single point in VASP, after a rough start in RPBE, 13 runs (105 to 111 atoms): 120 to 252 s each on 16 vCPUs (AMD EPYC, Intel Xeon).", "RPBE single point in VASP, after a rough start in RPBE, 13 runs (105 to 111 atoms): 89 to 277 s each on 16 vCPUs (AMD EPYC, Intel Xeon).", "HSE06-D3(BJ) single point in VASP, after a rough start in RPBE, 13 runs (105 to 111 atoms): 165 to 477 s each on 32 vCPUs (AMD EPYC, Intel Xeon).", "rev-vdW-DF2 single point of a molecule in VASP, after a rough start in RPBE, 4 runs (2 to 4 atoms): 33 to 39 s each on 8 vCPUs (AMD EPYC, Intel Xeon).", "RPBE single point of a molecule in VASP, after a rough start in RPBE, 4 runs (2 to 4 atoms): 20 to 21 s each on 8 vCPUs (AMD EPYC, Intel Xeon).", "HSE06-D3(BJ) single point of a molecule in VASP, after a rough start in RPBE, 4 runs (2 to 4 atoms): 27 to 30 s each on 8 vCPUs (AMD EPYC, Intel Xeon).", "r²SCAN+rVV10 force constants by finite differences in VASP, 14 runs (105 to 111 atoms): 2,664 to 6,567 s each on 32 vCPUs (AMD EPYC, Intel Xeon).", "r²SCAN+rVV10 force constants by finite differences in VASP, 4 runs (2 to 4 atoms): 263 to 650 s each on 8 vCPUs (AMD EPYC, Intel Xeon).", "search for adsorbed complexes with the learned potential PET-MAD and D3(BJ), 6 runs (111 atoms): 626 to 1,283 s each on 16 vCPUs (AMD EPYC, Intel Xeon).", "r²SCAN+rVV10 search for a saddle and its ends in VASP, with the learned potential PET-MAD choosing the steps, 2 runs (111 atoms): 1,031 to 3,490 s each on 32 vCPUs (AMD EPYC, Intel Xeon).", "r²SCAN+rVV10 chain of points between two minima in VASP, with the learned potential PET-MAD choosing the steps (111 atoms): 7,602 s on 32 vCPUs (Intel Xeon)."]}